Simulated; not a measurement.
{"formula": "Sc3CrB7", "space_group": "Cmcm", "property": "altermagnetism and spin splitting", "method": {"name": "r²SCAN", "program": "dft", "known_error": "Its classing of a given order agreed with a second analysis for all 137 antiferromagnets in our tests, so it is as sure as the calculated order and structure."}, "notes": ["The remaining notes are on the crystal's structure and ground state.", "r²SCAN puts the magnetic metals Cr, Fe and Co too low in energy beside many of their compounds, so one that has been made can seem unstable, most of all where that element is among its competing phases.", "r²SCAN can give a metal moments that are too large, or that the real one lacks, and can choose the wrong order."], "structure": {"cell": {"a": 3.275, "b": 14.91, "c": 8.987}, "sites": [["Sc", "4c", 0, 0.2438, 0.25], ["Sc", "8f", 0, 0.1063, 0.5566], ["Cr", "4c", 0, 0.0509, 0.25], ["B", "4c", 0, 0.4479, 0.25], ["B", "8f", 0, 0.2721, 0.5331], ["B", "8f", 0, 0.368, 0.6501], ["B", "8f", 0, 0.4825, 0.5939]], "relaxed_in": "r²SCAN", "starting_structure": "a calculated one from the Alexandria database"}, "values": {"is_altermagnet": false, "largest_spin_moment_within_a_sphere_μB": 1.33}, "ground_state": {"method": "r²SCAN", "program": "dft", "energy_above_hull_meV_per_atom": 4, "magnetic_order": "antiferromagnetic"}, "notes_on_the_results": {"notes": ["In the calculated order, spins are parallel out to 3.28 Å, and opposed in all of the Cr–Cr pairs at 4.74 Å and in all at 5.76 Å. The real crystal's pattern can be another.", "It isn't an altermagnet, since a translation takes one spin's atoms to the other's, which makes the two spins' bands the same at every k-point. None of the orders that were searched is one."]}}